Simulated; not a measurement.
{"formula": "As2SeS2", "space_group": "P2_1/c", "property": "shifts of the vibrations at Γ with pressure", "method": {"name": "harmonic modes at Γ, from force constants by displacements in r²SCAN+rVV10, in cells with 2% less and more volume, with the shape and atoms relaxed", "program": "The DFT code, with our own scripts for the modes and their slopes", "known_error": "In our tests on 14 insulators without moments, half of 62 measured slopes, all under 10 cm⁻¹ per GPa, were met within 0.4, and nine in ten within 1.1."}, "notes": ["A Grüneisen parameter is −d ln ν/d ln V, and a slope is that times the frequency over the bulk modulus, both at zero pressure and 0 K.", "Under 50 cm⁻¹ neither a Grüneisen parameter nor a slope counts as a value, since a small error in the forces can change them much.", "In our tests, two codes' Grüneisen parameters differed by up to 0.15 for lines above 170 cm⁻¹, and mostly by up to 0.4 for those from 90 to 150, and none under 90 was compared. For a line near 90 cm⁻¹ that pressure softens fast, they were −5.9 and −4.4.", "Polar modes are taken at their transverse frequencies.", "The cell's angles change too, so the axes' changes needn't add up to the volume's.", "The remaining notes are on the crystal's structure and ground state.", "The gap in r²SCAN+rVV10 is typically 20 to 30% too narrow, by our tests."], "caution": "The crystal's structure or ground state is in some doubt; see the notes after the results.", "values": {"highest_mode_slope_cm-1_per_GPa": 0.3, "highest_mode_gruneisen_parameter": 0.01, "least_gruneisen_parameter_of_modes_from_50_cm-1": -0.23, "modes": [{"frequency_cm-1": 44, "symmetry": "Ag", "allowed_in": "Raman", "gruneisen_parameter": null, "slope_cm-1_per_GPa": null, "kinetic_energy_and_motion": "As 54%, Se 25%, S 22%"}, {"frequency_cm-1": 49, "symmetry": "Au", "allowed_in": "infrared", "gruneisen_parameter": null, "slope_cm-1_per_GPa": null, "kinetic_energy_and_motion": "As 52%, Se 40%"}, {"frequency_cm-1": 51, "symmetry": "Bg", "allowed_in": "Raman", "gruneisen_parameter": 2.8, "slope_cm-1_per_GPa": 9.1, "kinetic_energy_and_motion": "As 46%, Se 34%, S 20%"}, {"frequency_cm-1": 62, "symmetry": "Ag", "allowed_in": "Raman", "gruneisen_parameter": 1.3, "slope_cm-1_per_GPa": 4.9, "kinetic_energy_and_motion": "As 44%, S 29%, Se 27%"}, {"frequency_cm-1": 69, "symmetry": "Au", "allowed_in": "infrared", "gruneisen_parameter": 2.0, "slope_cm-1_per_GPa": 8.6, "kinetic_energy_and_motion": "As 53%, S 40%"}, {"frequency_cm-1": 70, "symmetry": "Ag", "allowed_in": "Raman", "gruneisen_parameter": 1.5, "slope_cm-1_per_GPa": 6.7, "kinetic_energy_and_motion": "As 54%, S 24%, Se 22%"}, {"frequency_cm-1": 74, "symmetry": "Ag", "allowed_in": "Raman", "gruneisen_parameter": 0.7, "slope_cm-1_per_GPa": 3.0, "kinetic_energy_and_motion": "As 65%, Se 20%"}, {"frequency_cm-1": 74, "symmetry": "Bu", "allowed_in": "infrared", "gruneisen_parameter": 0.5, "slope_cm-1_per_GPa": 2.5, "kinetic_energy_and_motion": "As 50%, Se 27%, S 23%"}, {"frequency_cm-1": 77, "symmetry": "Bg", "allowed_in": "Raman", "gruneisen_parameter": 1.1, "slope_cm-1_per_GPa": 5.2, "kinetic_energy_and_motion": "As 65%, S 27%"}, {"frequency_cm-1": 85, "symmetry": "Bg", "allowed_in": "Raman", "gruneisen_parameter": 1.1, "slope_cm-1_per_GPa": 5.6, "kinetic_energy_and_motion": "Se 66%, As 24%"}, {"frequency_cm-1": 90, "symmetry": "Au", "allowed_in": "infrared", "gruneisen_parameter": 1.2, "slope_cm-1_per_GPa": 6.6, "kinetic_energy_and_motion": "Se 75%"}, {"frequency_cm-1": 90, "symmetry": "Ag", "allowed_in": "Raman", "gruneisen_parameter": 0.6, "slope_cm-1_per_GPa": 3.6, "kinetic_energy_and_motion": "Se 46%, As 34%, S 20%"}, {"frequency_cm-1": 91, "symmetry": "Bu", "allowed_in": "infrared", "gruneisen_parameter": 1.3, "slope_cm-1_per_GPa": 7.5, "kinetic_energy_and_motion": "As 44%, S 44%"}, {"frequency_cm-1": 92, "symmetry": "Bg", "allowed_in": "Raman", "gruneisen_parameter": 0.3, "slope_cm-1_per_GPa": 1.8, "kinetic_energy_and_motion": "As 57%, Se 27%, S 17%"}, {"frequency_cm-1": 100, "symmetry": "Bu", "allowed_in": "infrared", "gruneisen_parameter": 0.6, "slope_cm-1_per_GPa": 3.8, "kinetic_energy_and_motion": "Se 56%, As 35%"}, {"frequency_cm-1": 101, "symmetry": "Bg", "allowed_in": "Raman", "gruneisen_parameter": 1.7, "slope_cm-1_per_GPa": 10.8, "kinetic_energy_and_motion": "S 43%, As 40%, Se 17%"}, {"frequency_cm-1": 105, "symmetry": "Bu", "allowed_in": "infrared", "gruneisen_parameter": 1.6, "slope_cm-1_per_GPa": 10.5, "kinetic_energy_and_motion": "S 64%, As 27%"}, {"frequency_cm-1": 106, "symmetry": "Au", "allowed_in": "infrared", "gruneisen_parameter": 1.2, "slope_cm-1_per_GPa": 7.9, "kinetic_energy_and_motion": "As 58%, S 34%"}, {"frequency_cm-1": 111, "symmetry": "Ag", "allowed_in": "Raman", "gruneisen_parameter": 1.3, "slope_cm-1_per_GPa": 9.1, "kinetic_energy_and_motion": "S 75%"}, {"frequency_cm-1": 123, "symmetry": "Bg", "allowed_in": "Raman", "gruneisen_parameter": 0.6, "slope_cm-1_per_GPa": 4.5, "kinetic_energy_and_motion": "As 57%, S 23%, Se 20%"}, {"frequency_cm-1": 127, "symmetry": "Au", "allowed_in": "infrared", "gruneisen_parameter": 0.8, "slope_cm-1_per_GPa": 6.0, "kinetic_energy_and_motion": "S 55%, As 26%, Se 19%"}, {"frequency_cm-1": 131, "symmetry": "Ag", "allowed_in": "Raman", "gruneisen_parameter": 0.5, "slope_cm-1_per_GPa": 4.4, "kinetic_energy_and_motion": "As 51%, Se 26%, S 23%"}, {"frequency_cm-1": 135, "symmetry": "Bu", "allowed_in": "infrared", "gruneisen_parameter": 0.3, "slope_cm-1_per_GPa": 2.7, "kinetic_energy_and_motion": "As 50%, Se 31%, S 19%"}, {"frequency_cm-1": 138, "symmetry": "Bg", "allowed_in": "Raman", "gruneisen_parameter": 0.8, "slope_cm-1_per_GPa": 6.6, "kinetic_energy_and_motion": "S 57%, As 39%"}, {"frequency_cm-1": 142, "symmetry": "Au", "allowed_in": "infrared", "gruneisen_parameter": 0.1, "slope_cm-1_per_GPa": 0.7, "kinetic_energy_and_motion": "As 69%, S 26%"}, {"frequency_cm-1": 148, "symmetry": "Bg", "allowed_in": "Raman", "gruneisen_parameter": 0.4, "slope_cm-1_per_GPa": 3.5, "kinetic_energy_and_motion": "As 44%, S 39%, Se 17%"}, {"frequency_cm-1": 153, "symmetry": "Au", "allowed_in": "infrared", "gruneisen_parameter": 0.3, "slope_cm-1_per_GPa": 2.9, "kinetic_energy_and_motion": "As 52%, S 33%, Se 16%"}, {"frequency_cm-1": 159, "symmetry": "Au", "allowed_in": "infrared", "gruneisen_parameter": 0.3, "slope_cm-1_per_GPa": 3.0, "kinetic_energy_and_motion": "S 66%, As 31%"}, {"frequency_cm-1": 160, "symmetry": "Bu", "allowed_in": "infrared", "gruneisen_parameter": 0.3, "slope_cm-1_per_GPa": 3.1, "kinetic_energy_and_motion": "As 58%, S 28%"}, {"frequency_cm-1": 163, "symmetry": "Ag", "allowed_in": "Raman", "gruneisen_parameter": 0.2, "slope_cm-1_per_GPa": 2.5, "kinetic_energy_and_motion": "As 60%, S 25%, Se 15%"}, {"frequency_cm-1": 168, "symmetry": "Bg", "allowed_in": "Raman", "gruneisen_parameter": 0.4, "slope_cm-1_per_GPa": 4.4, "kinetic_energy_and_motion": "S 62%, As 30%"}, {"frequency_cm-1": 187, "symmetry": "Bu", "allowed_in": "infrared", "gruneisen_parameter": 0.36, "slope_cm-1_per_GPa": 4.1, "kinetic_energy_and_motion": "S 67%, As 29%"}, {"frequency_cm-1": 188, "symmetry": "Ag", "allowed_in": "Raman", "gruneisen_parameter": 0.34, "slope_cm-1_per_GPa": 4.0, "kinetic_energy_and_motion": "S 63%, As 31%"}, {"frequency_cm-1": 212, "symmetry": "Ag", "allowed_in": "Raman", "gruneisen_parameter": -0.2, "slope_cm-1_per_GPa": -2.7, "kinetic_energy_and_motion": "Se 51%, As 47%"}, {"frequency_cm-1": 215, "symmetry": "Au", "allowed_in": "infrared", "gruneisen_parameter": -0.23, "slope_cm-1_per_GPa": -3.1, "kinetic_energy_and_motion": "Se 54%, As 43%"}, {"frequency_cm-1": 219, "symmetry": "Bg", "allowed_in": "Raman", "gruneisen_parameter": 0.03, "slope_cm-1_per_GPa": 0.4, "kinetic_energy_and_motion": "Se 55%, As 43%"}, {"frequency_cm-1": 226, "symmetry": "Bu", "allowed_in": "infrared", "gruneisen_parameter": -0.08, "slope_cm-1_per_GPa": -1.2, "kinetic_energy_and_motion": "Se 54%, As 45%"}, {"frequency_cm-1": 241, "symmetry": "Au", "allowed_in": "infrared", "gruneisen_parameter": -0.11, "slope_cm-1_per_GPa": -1.7, "kinetic_energy_and_motion": "As 52%, Se 43%"}, {"frequency_cm-1": 243, "symmetry": "Ag", "allowed_in": "Raman", "gruneisen_parameter": -0.2, "slope_cm-1_per_GPa": -3.0, "kinetic_energy_and_motion": "As 54%, Se 45%"}, {"frequency_cm-1": 256, "symmetry": "Bg", "allowed_in": "Raman", "gruneisen_parameter": -0.08, "slope_cm-1_per_GPa": -1.4, "kinetic_energy_and_motion": "As 55%, Se 40%"}, {"frequency_cm-1": 259, "symmetry": "Bu", "allowed_in": "infrared", "gruneisen_parameter": -0.08, "slope_cm-1_per_GPa": -1.3, "kinetic_energy_and_motion": "As 59%, Se 37%"}, {"frequency_cm-1": 291, "symmetry": "Ag", "allowed_in": "Raman", "gruneisen_parameter": 0.22, "slope_cm-1_per_GPa": 4.0, "kinetic_energy_and_motion": "S 75%, As 25%; stretches As–S"}, {"frequency_cm-1": 291, "symmetry": "Bu", "allowed_in": "infrared", "gruneisen_parameter": 0.25, "slope_cm-1_per_GPa": 4.6, "kinetic_energy_and_motion": "S 71%, As 29%; stretches As–S"}, {"frequency_cm-1": 325, "symmetry": "Bg", "allowed_in": "Raman", "gruneisen_parameter": 0.18, "slope_cm-1_per_GPa": 3.7, "kinetic_energy_and_motion": "S 72%, As 26%; stretches As–S"}, {"frequency_cm-1": 325, "symmetry": "Au", "allowed_in": "infrared", "gruneisen_parameter": 0.17, "slope_cm-1_per_GPa": 3.5, "kinetic_energy_and_motion": "S 74%, As 26%; stretches As–S"}, {"frequency_cm-1": 332, "symmetry": "Bg", "allowed_in": "Raman", "gruneisen_parameter": 0.08, "slope_cm-1_per_GPa": 1.6, "kinetic_energy_and_motion": "S 77%, As 22%; stretches As–S"}, {"frequency_cm-1": 333, "symmetry": "Au", "allowed_in": "infrared", "gruneisen_parameter": 0.22, "slope_cm-1_per_GPa": 4.6, "kinetic_energy_and_motion": "S 76%, As 22%; stretches As–S"}, {"frequency_cm-1": 334, "symmetry": "Ag", "allowed_in": "Raman", "gruneisen_parameter": 0.09, "slope_cm-1_per_GPa": 1.9, "kinetic_energy_and_motion": "S 77%, As 22%; stretches As–S"}, {"frequency_cm-1": 338, "symmetry": "Bu", "allowed_in": "infrared", "gruneisen_parameter": 0.1, "slope_cm-1_per_GPa": 2.1, "kinetic_energy_and_motion": "S 76%, As 24%; stretches As–S"}, {"frequency_cm-1": 352, "symmetry": "Bu", "allowed_in": "infrared", "gruneisen_parameter": 0.05, "slope_cm-1_per_GPa": 1.0, "kinetic_energy_and_motion": "S 73%, As 25%; stretches As–S"}, {"frequency_cm-1": 352, "symmetry": "Au", "allowed_in": "infrared", "gruneisen_parameter": -0.05, "slope_cm-1_per_GPa": -1.1, "kinetic_energy_and_motion": "S 75%, As 24%; stretches As–S"}, {"frequency_cm-1": 353, "symmetry": "Ag", "allowed_in": "Raman", "gruneisen_parameter": 0.11, "slope_cm-1_per_GPa": 2.5, "kinetic_energy_and_motion": "S 73%, As 27%; stretches As–S"}, {"frequency_cm-1": 360, "symmetry": "Bg", "allowed_in": "Raman", "gruneisen_parameter": 0.04, "slope_cm-1_per_GPa": 0.9, "kinetic_energy_and_motion": "S 73%, As 27%; stretches As–S"}, {"frequency_cm-1": 367, "symmetry": "Bu", "allowed_in": "infrared", "gruneisen_parameter": -0.11, "slope_cm-1_per_GPa": -2.6, "kinetic_energy_and_motion": "S 77%, As 23%; stretches As–S"}, {"frequency_cm-1": 371, "symmetry": "Ag", "allowed_in": "Raman", "gruneisen_parameter": -0.04, "slope_cm-1_per_GPa": -1.0, "kinetic_energy_and_motion": "S 78%, As 22%; stretches As–S"}, {"frequency_cm-1": 371, "symmetry": "Au", "allowed_in": "infrared", "gruneisen_parameter": -0.01, "slope_cm-1_per_GPa": -0.3, "kinetic_energy_and_motion": "S 74%, As 26%; stretches As–S"}, {"frequency_cm-1": 372, "symmetry": "Bg", "allowed_in": "Raman", "gruneisen_parameter": 0.01, "slope_cm-1_per_GPa": 0.3, "kinetic_energy_and_motion": "S 73%, As 26%; stretches As–S"}], "bulk_modulus_GPa": 16, "percent_change_of_axes_for_1_percent_of_volume": {"a": 0.72, "b": 0.29, "c": -0.02}}, "structure": {"cell": {"a": 4.483, "b": 9.458, "c": 11.921, "beta": 107.48}, "sites": [["As", "4e", 0.053, 0.1288, 0.2785], ["As", "4e", 0.2881, 0.673, 0.9833], ["Se", "4e", 0.1802, 0.0825, 0.6633], ["S", "4e", 0.0602, 0.7044, 0.5987], ["S", "4e", 0.3688, 0.6313, 0.3831]], "relaxed_in": "r²SCAN+rVV10", "starting_structure": "a calculated one from the Alexandria database"}, "ground_state": {"method": "r²SCAN+rVV10", "program": "dft", "energy_above_hull_meV_per_atom": 20, "magnetic_order": "none"}, "notes_on_the_results": {"notes": ["A separate calculation of its harmonic spectrum, by frozen waves, found no imaginary mode at its own wavevectors.", "The remaining notes are on the crystal's structure and ground state.", "The crystal lies 20 meV per atom above another structure of this formula, one from our own calculations in space group P2_1/c too but with its atoms arranged differently."]}, "run_times": {"this_property": ["r²SCAN+rVV10 relaxation in a fixed cell, 7 runs (20 atoms, 84 k-points): from 20 s (1 step) to 48 s (6 steps) on 16 vCPUs (AMD EPYC), summing to 4.3 min.", "r²SCAN+rVV10 finite-difference Γ-point phonons with their ground state, 4 runs (20 atoms): from 5.9 min (48 k-points) to 31 min (192 k-points) on 16 vCPUs, summing to 83 min.", "Together these used 23 vCPU-hours."]}}